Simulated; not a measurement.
{"formula": "Na4AgF5", "space_group": "Immm", "property": "point defect", "of": {"defect": "Na on Ag's site"}, "method": {"name": "DD-RSH-CAM supercell at one k-point, with the atoms held where r²SCAN left them after a search in PBEsol, and corrected for its size", "program": "VASP 6.6.1, with our DFT code for the band gap and the permittivities, and pydefect 0.10.1 for the correction"}, "notes": ["Charges from +2 to −2 were calculated, in a supercell of 60 atoms whose images lie 9.8 Å apart. There, at one mean-value k-point, away from Γ, VASP relaxed 16 defect structures with PBEsol, and then, with r²SCAN, the best at each charge that the defect held. A relaxation stops, often at its first step in the second functional, once it is predicted to gain under 4 meV more in the first or 8 meV in the second, and that gain is counted. One that runs out of steps may have up to 50 meV left. The size correction (after Kumagai and Oba) uses a static permittivity of 5.4 to 6.7 by axis.", "An electron that might trap itself beside it wasn't sought. This Na has its usual valence at a charge of 0, so at −2 the last electrons may be trapped on the host's atoms beside it. Only the nearest neighbours are listed, so longer bonds may be left out.", "In our tests on seven alkali halides, DD-RSH-CAM's gap was within 0.45 eV of the measured one in five, and 0.8 and 1.3 eV too wide in the two fluorides. So this gap may be too wide, and levels may lie nearer one edge or both than is given.", "The remaining notes are on the crystal's structure and ground state.", "r²SCAN puts Cu's and Ag's filled d levels too high, so such a compound's gap is typically 1 to 2 eV too narrow, and can close."], "caution": "Some of these results are doubtful; see the notes after them.", "structure": {"cell": {"a": 3.266, "b": 4.675, "c": 16.746}, "sites": [["Na", "4i", 0, 0, 0.2043], ["Na", "4i", 0, 0, 0.3977], ["Ag", "2a", 0, 0, 0], ["F", "2d", 0.5, 0, 0.5], ["F", "4j", 0.5, 0, 0.1116], ["F", "4j", 0.5, 0, 0.3012]], "relaxed_in": "r²SCAN", "starting_structure": "a calculated one, made by putting other elements into a structure from the Materials Project or the Crystallography Open Database and relaxing it with the learned potential PET-OMat"}, "values": {"host_band_gap_eV": 7.69, "stable_charges": null, "transition_levels": [{"charges": "+1/0", "above_valence_band_eV": null, "below_conduction_band_eV": null}]}, "ground_state": {"method": "r²SCAN", "program": "our DFT code", "energy_above_hull_meV_per_atom": 15, "magnetic_order": "none"}, "notes_on_the_results": {"notes": ["VASP then ran DD-RSH-CAM on three of the defect's structures and on the perfect cell, with the atoms held. Those are the states that were stable in r²SCAN or might become so, and the hybrid hasn't tested any other charge. The valence-band top is the perfect cell's highest level, moved by r²SCAN's step from its k-point to the true top, and the gap of 7.7 eV is DD-RSH-CAM's by our DFT code. DD-RSH-CAM's share of exact exchange falls from 100% at short range to 46% at long range, which is the inverse of the crystal's electronic permittivity, and is half way between at 0.3 Å.", "The study in r²SCAN has these doubts. A hole traps itself beside it by 1.25 eV, and in the perfect crystal by 1.19 eV, so the defect hardly binds it, and the energy and levels at a charge of +1 aren't counted. The hybrid ran only on its structures, so a level beside a charge of +1 isn't settled here either.", "A charge of −2 isn't counted, since its last carriers are probably the band's own, which only so small a cell holds near the defect.", "As the Fermi level rises through the gap, the defect's charge seems to go from +1 to 0, then −2. (+1/0) isn't settled, and came out 2.24 eV above the valence-band top and 5.45 eV below the conduction-band bottom. (0/−2) isn't settled: at a charge of −1, its hole might trap itself in so polar a crystal, and no distortion that would trap it was calculated. Whatever that state's energy, the charges 0 and −2 cross 7.26 eV above the valence-band top and 0.43 eV below the conduction-band bottom. The charge of 0 may not be stable at all, since the state at a charge of −1 may lie lower.", "Counting from the valence-band top, the study from r²SCAN's energies, in HSE06's gap of 3.7 eV, has (+1/0) at 1.25 eV. That puts (+1/0) 2.43 eV below HSE06's conduction-band bottom. That study's energy at a charge of +1 isn't plain r²SCAN's, whose self-interaction tends to spread a carrier. The trapped hole's energy is taken from its orbital, as calculated in the same structure without that carrier. Not all of that study's levels are settled.", "At a charge of 0, it has 6 F at 2.25 to 2.36 Å, where Ag had 6 F at 2.34 to 2.48 Å. At a charge of +1, with one unpaired electron and 73% of the atoms' spin on one Ag, it has 6 F at 2.27 to 2.42 Å, where Ag had 6 F at 2.34 to 2.48 Å. At a charge of −2, it has 6 F at 2.19 to 2.37 Å, where Ag had 6 F at 2.34 to 2.48 Å.", "At a charge of +1, DD-RSH-CAM leaves a force of 0.9 eV/Å, net of any in the perfect cell, on an atom, so that state might gain up to some tenths of an eV by relaxing. With self-interaction taken out, the study in r²SCAN traps a hole 1.25 eV from the valence-band top, at a charge of +1. Methods can differ by half an eV or more on such a carrier, even on one structure."], "on_the_method": {"known_error": "This sort of defect wasn't checked systematically, but donors' levels deeper than 0.1 eV were 0.4 eV from measured ones on average, and anion vacancies' 0.2 eV."}}, "run_times": {"this_property": ["Our DFT code, r²SCAN DFPT permittivity and Born charges with their ground state (10 atoms, 80 k-points, further k-points of its own for the field's response): 8 s on 16 vCPUs (AMD EPYC).", "Our DFT code, RPA@r²SCAN dielectric matrix at one q-point with its ground state (10 atoms, 9 k-points, 1,148 empty bands, 150 eV screening cutoff): 31 s on 16 vCPUs (Intel Xeon).", "Our DFT code, DD-RSH-CAM single point (10 atoms, 100 k-points): 47 s on 16 vCPUs (Intel Xeon).", "Our DFT code, DD-RSH-CAM's screened stand-in single point with band energies (10 atoms, 100 k-points, bands at 1 k-point): 50 s on 16 vCPUs (Intel Xeon).", "Our DFT code, r²SCAN single point (10 atoms, 80 k-points): 6 s on 4 vCPUs (Intel Xeon).", "Our DFT code, HSE06 single point with band energies (10 atoms, 100 k-points, bands at 1 k-point): 17 s on 16 vCPUs (AMD EPYC).", "Our DFT code, r²SCAN single point with band energies (10 atoms, 200 k-points, bands at 4 k-points): 12 s on 4 vCPUs (Intel Xeon).", "Our DFT code, r²SCAN DFPT Γ-point phonons, permittivity and Born charges with their ground state (10 atoms, 80 k-points, further k-points of its own for the field's response): 33 s on 16 vCPUs (Intel Xeon).", "pydefect, finite-size charge corrections, 21 runs: 2 to 5 s each on 4 vCPUs, summing to 48 s.", "Its runs, timed or not, include those on the perfect crystal, and the semilocal search for the defect's structures."]}}